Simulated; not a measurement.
{"formula": "CaReO4I", "space_group": "C2/m", "property": "relaxed structure and formation energy", "method": {"name": "r²SCAN+rVV10", "program": "our DFT code"}, "notes": ["The values with spin–orbit coupling rest on a further run, with no atom moved. All the others leave it out. In our tests on six compounds, our DFT code and VASP differed by 0.01 eV per atom on average in the coupling's effect on the formation energy.", "The hull is built from a list of measured and predicted phases of these elements, in the same method. Most of those were relaxed by a learned potential and then loosely by DFT, which in a few left the potential's cell as it was.", "In our tests the cohesive energies of 22 transition metals missed by 0.4 eV per atom on average, and a compound carries its elements' errors in proportion.", "A label such as O1 counts that element's sites, in the structure's order.", "Our list of phases has no other structure of this formula, so none was compared.", "The gap in r²SCAN+rVV10 is typically 20 to 30% too narrow, by our tests.", "With spin–orbit coupling a gap in r²SCAN+rVV10 is usually too narrow, so it needn't be nearer the real one than the gap without."], "values": {"formation_energy_eV_per_atom": -2.082, "energy_above_hull_meV_per_atom": 13, "cohesive_energy_eV_per_atom": 5.38, "band_gap_eV": 2.02, "gap_is_direct": false, "least_direct_gap_eV": 2.13, "density_g_per_cm3": 4.06, "volume_Å3_per_atom": 24.39, "magnetic_order": "none", "formation_energy_with_spin_orbit_eV_per_atom": -2.068, "band_gap_with_spin_orbit_eV": 1.88, "least_direct_gap_with_spin_orbit_eV": 1.94, "dimensions_of_bonding": 3, "is_polar": false, "nearest_neighbours_Å": {"Re–O": 1.72, "Ca–O": 2.34, "Ca–I": 3.06}, "neighbours": {"Ca": "4 O (2 at 2.34, 1 at 2.35 and 1 at 2.37 Å) and 2 I at 3.06 and 3.14 Å [CaO₄I₂ octahedron, angles 77 to 104°]", "Re": "4 O (2 at 1.72 and 2 at 1.73 Å) [ReO₄ tetrahedron]", "O1": "1 Re at 1.73 Å and 1 Ca at 2.37 Å", "O2": "1 Re at 1.73 Å and 1 Ca at 2.35 Å", "O3": "1 Re at 1.72 Å and 1 Ca at 2.34 Å", "I": "2 Ca at 3.06 and 3.14 Å (90° apart)"}, "lowest_mixture_of_other_formulas": [{"formula": "CaRe2O8", "space_group": "P-3m1", "share_of_atoms": 0.786, "formation_energy_eV_per_atom": -2.161, "structure_is_by_analogy": true}, {"formula": "CaI2", "space_group": "P-3m1", "share_of_atoms": 0.214, "formation_energy_eV_per_atom": -1.849, "structure_is_from": "the Materials Project"}], "energy_above_that_mixture_meV_per_atom": 13}, "structure": {"cell": {"a": 10.669, "b": 7.21, "c": 9.999, "beta": 117.41}, "sites": [["Ca", "4i", 0.198, 0, 0.2103], ["Re", "4i", 0.3813, 0, 0.6681], ["O", "4i", 0.2815, 0, 0.4745], ["O", "4i", 0.4413, 0, 0.2854], ["O", "8j", 0.1585, 0.3061, 0.2582], ["I", "4i", 0.1242, 0, 0.8757]], "relaxed_in": "r²SCAN+rVV10", "before_relaxation": {"source": "a calculated one from the Alexandria database", "space_group": "C2/m", "cell": {"a": 11.023, "b": 7.389, "c": 9.779, "beta": 116.89}, "sites": [["Ca", "4i", 0.1999, 0, 0.208], ["Re", "4i", 0.3895, 0, 0.6809], ["O", "4i", 0.3048, 0, 0.4798], ["O", "4i", 0.4342, 0, 0.2565], ["O", "8j", 0.1569, 0.3071, 0.25], ["I", "4i", 0.1096, 0, 0.8623]]}}, "notes_on_the_results": {"notes": ["DFT reaches this structure both by itself and after a learned potential has taken the relaxation's first steps. No distortion of lower symmetry was looked for, except any that an order of spins or orbitals brings, so the crystal may be unstable against one.", "Through its 4 O and 2 I, Ca shares an edge with 1 Ca, and corners with 4 Re. Through its 4 O, Re shares corners with 4 Ca.", "The formation energy is relative to fcc Ca, hcp Re, O₂ molecules and solid I₂.", "No moments survive from a start with parallel spins.", "The band gap is indirect, from the zone-boundary point k = (1, 0, −0.5) to Γ. The least direct gap lies at Γ. Here k is in the reciprocal axes of the conventional cell."], "on_the_method": {"known_error": "On compounds with a large volume per atom in our tests, it missed measured formation enthalpies by 0.06 eV per atom and volumes by 1.7% on average. Its competing phases and elements may have used any of our builds. Put on one zero, their energies agreed within 0.13 meV per atom in nine of ten, but about one magnetic run in fifty ended in another state."}}, "run_times": {"relaxation_and_ground_state": ["The learned potential PET-MAD, first guess at the structure, which DFT may not use (14 atoms): 13 s on 4 vCPUs (AMD EPYC).", "Our DFT code, r²SCAN+rVV10 single point, 3 runs (14 atoms): from 9 s (36 k-points, spin-polarised) to 11 s (120 k-points) on 16 vCPUs (Intel Xeon), summing to 31 s.", "Our DFT code, r²SCAN+rVV10 single point (14 atoms, 18 k-points): 14 s on 4 vCPUs (Intel Xeon).", "Our DFT code, r²SCAN+rVV10 relaxation, 3 runs (14 atoms): from 10 s (40 k-points, 8 steps) to 16 s (32 k-points, 6 steps) on 16 vCPUs (Intel Xeon), summing to 38 s.", "Our DFT code, r²SCAN+rVV10 single point with band energies, 2 runs (14 atoms, 40 k-points): 7 s (bands at 75 k-points) and 10 s (bands at 21 k-points) on 16 vCPUs.", "Our DFT code, r²SCAN+rVV10+SOC single point with band energies, 2 runs (14 atoms, 18 k-points): 9 s (bands at 12 k-points) and 18 s (with a search for the band edges over many further k-points) on 16 vCPUs (Intel Xeon).", "Together these used 32 vCPU-minutes."]}}